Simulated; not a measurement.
{"formula": "Zn2Si2SbAs3", "space_group": "C2", "property": "point defect", "of": {"defect": "As on Sb's site"}, "method": {"name": "DD-RSH-CAM supercell at one k-point, with the atoms held where r²SCAN left them after a search in PBEsol, and corrected for its size", "program": "VASP 6.6.1, with our DFT code for the band gap and the permittivities, and pydefect 0.10.1 for the correction"}, "notes": ["Charges from +2 to −2 were calculated, in a supercell of 48 atoms whose images lie 10.6 Å apart. There, at one mean-value k-point, away from Γ, VASP relaxed 18 defect structures with PBEsol, and then, with r²SCAN, the best at each charge that the defect held. A relaxation stops, often at its first step in the second functional, once it is predicted to gain under 4 meV more in the first or 8 meV in the second, and that gain is counted. One that runs out of steps may have up to 50 meV left. The size correction (after Kumagai and Oba) uses a static permittivity of 13.1 to 13.9 by axis.", "An electron that might trap itself beside it wasn't sought. Only the nearest neighbours are listed, so longer bonds may be left out."], "caution": "The crystal's structure or ground state is in some doubt; see the notes after the results.", "structure": {"cell": {"a": 12.498, "b": 5.71, "c": 5.738, "beta": 116.67}, "sites": [["Zn", "4c", 0.1306, 0, 0.8673], ["Si", "4c", 0.1291, 0.5255, 0.3906], ["Sb", "2a", 0, 0.2702, 0], ["As", "2b", 0, 0.755, 0.5], ["As", "4c", 0.2499, 0.2658, 0.7359]], "relaxed_in": "r²SCAN", "starting_structure": "a calculated one, made by putting other elements into a structure from the Materials Project or the Crystallography Open Database and relaxing it with the learned potential PET-OMat"}, "values": {"host_band_gap_eV": 1.4, "stable_charges": [0], "transition_levels": []}, "ground_state": {"method": "r²SCAN", "program": "our DFT code", "energy_above_hull_meV_per_atom": 32, "magnetic_order": "none"}, "notes_on_the_results": {"notes": ["VASP then ran DD-RSH-CAM on one of the defect's structures and on the perfect cell, with the atoms held. Those are the states that were stable in r²SCAN or might become so, and the hybrid hasn't tested any other charge. The valence-band top is the perfect cell's highest level, moved by r²SCAN's step from its k-point to the true top, and the gap of 1.4 eV is DD-RSH-CAM's by our DFT code. These values leave out spin–orbit coupling, which narrows the ground state's gap by 0.09 eV. DD-RSH-CAM's share of exact exchange falls from 100% at short range to 8% at long range, which is the inverse of the crystal's electronic permittivity, and is half way between at 0.4 Å.", "The defect is neutral at every Fermi level, with no level found in the gap. No positive state was found to be stable in the gap. No negative state was found to be stable in the gap.", "Counting from the valence-band top, the study from r²SCAN's energies, in HSE06's gap of 1.4 eV, has no level in the gap.", "At a charge of 0, it has 2 Si at 2.40 Å and 2 Zn at 2.47 Å, where Sb had 2 Si at 2.55 Å and 2 Zn at 2.60 Å.", "The remaining notes are on the crystal's structure and ground state.", "Without spin–orbit coupling, a narrow gap in r²SCAN of a compound of Sb, Te, Hg or Tl can be too wide as well as too narrow."], "on_the_method": {"known_error": "This sort of defect wasn't checked systematically, but donors' levels deeper than 0.1 eV were 0.4 eV from measured ones on average, and anion vacancies' 0.2 eV."}}, "run_times": {"this_property": ["Our DFT code, r²SCAN DFPT permittivity and Born charges with their ground state (8 atoms, 128 k-points, 432-point k-mesh for the density and further k-points of its own for the field's response): 20 min on 4 vCPUs (Intel Xeon Platinum 8488C).", "Our DFT code, RPA@r²SCAN dielectric matrix at one q-point with its ground state (8 atoms, 4 k-points, 763 empty bands, 150 eV screening cutoff): 10 s on 16 vCPUs (AMD EPYC).", "Our DFT code, DD-RSH-CAM single point (8 atoms, 75 k-points): 87 s on 16 vCPUs (AMD EPYC).", "Our DFT code, DD-RSH-CAM's screened stand-in single point with band energies (8 atoms, 75 k-points, bands at 2 k-points): 78 s on 16 vCPUs (AMD EPYC).", "Our DFT code, r²SCAN single point (8 atoms, 48 k-points): 6 s on 4 vCPUs (AMD EPYC 9R45).", "Our DFT code, HSE06 single point with band energies (8 atoms, 75 k-points, bands at 2 k-points): 1.7 min on 16 vCPUs (AMD EPYC).", "Our DFT code, r²SCAN single point with band energies (8 atoms, 5×5×5 k-mesh, bands at 4 k-points): 13 s on 4 vCPUs (Intel Xeon 6975P-C).", "Our DFT code, r²SCAN DFPT Γ-point phonons, permittivity and Born charges with their ground state (8 atoms, 128 k-points, 432-point k-mesh for the density and further k-points of its own for the field's response): 4.8 min on 16 vCPUs (AMD EPYC).", "pydefect, finite-size charge corrections, 16 runs: 2 to 3 s each on 4 vCPUs (AMD EPYC), summing to 47 s.", "Its runs, timed or not, include those on the perfect crystal, and the semilocal search for the defect's structures."]}}